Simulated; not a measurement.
{"formula": "FeCoAl", "space_group": "P3m1", "property": "surface energy and work function", "of": {"face": "(0 0 0 1)", "terminations": ["Al, with Co at 0.83 Å beneath it as cut", "Co, with Al at 0.79 Å beneath it as cut"]}, "method": {"name": "r²SCAN on a slab", "program": "dft", "known_error": "In our r²SCAN tests on four faces of Fe and Ni, work functions were 0.25 to 1.0 eV too low, and Fe's mean surface energy matched measurement; other magnets' are untested."}, "notes": ["Those differ slightly, which adds to the error of any difference between the runs, and can by itself fail a check.", "The slab was started in the crystal's magnetic order, and no other was tried at the face.", "The surface stress is rough: in our test on one face of a metal, it went from 0.8 to 1.9 N/m with the mesh and the thickness.", "The moments are sizes, for each element's outermost atoms, however deep those lie. Each is within a sphere whose radius is about 0.4 of its atom's shortest bond, so a change in that bond at the face changes the value by that alone.", "The slab's two sides differ, so its energy and stress are their means, and any pair of numbers is in the order of the terminations.", "The slab is bare and stoichiometric. A learned potential (PET-OMat) chose its cut and starting positions, from which r²SCAN relaxed it, with its middle held. A reconstruction may have been missed, and no other thickness was tried.", "The remaining notes are on the crystal's structure and ground state.", "r²SCAN puts the magnetic metals Cr, Fe and Co too low in energy beside many of their compounds, so one that has been made can seem unstable, most of all where that element is among its competing phases.", "r²SCAN can give a metal moments that are too large, or that the real one lacks, and can choose the wrong order."], "structure": {"cell": {"a": 4.013, "c": 5.002}, "sites": [["Fe", "1a", 0, 0, 0], ["Fe", "1b", "1/3", "2/3", 0.1736], ["Co", "1a", 0, 0, 0.4982], ["Co", "1c", "2/3", "1/3", 0.846], ["Al", "1b", "1/3", "2/3", 0.6793], ["Al", "1c", "2/3", "1/3", 0.3414]], "relaxed_in": "r²SCAN", "starting_structure": "a calculated one from the Alexandria database", "slab": {"atoms": 18, "thickness_A": 15.0, "surface_cell": {"a": 4.01, "b": 4.01, "gamma": 120.0}}}, "values": {"mean_surface_energy_J_per_m2": 2.43, "work_function_eV": [4.09, 4.6], "mean_tensile_surface_stress_averaged_over_directions_N_per_m": 0.1, "outer_atoms_move_out_from_slab_middle_A": [{"Al": -0.03}, {"Co": -0.25}], "moment_within_spheres_of_topmost_atoms_μB": [{"Co": 1.33, "Fe": 2.73}, {"Co": 1.77, "Fe": 2.61}], "their_moment_within_spheres_in_the_crystal_μB": [{"Co": 1.23, "Fe": 2.81}, {"Co": 1.02, "Fe": 2.27}]}, "ground_state": {"method": "r²SCAN", "program": "dft", "energy_above_hull_meV_per_atom": 81, "magnetic_order": "ferromagnetic"}, "notes_on_the_results": {"notes": ["The cut breaks 28.7 Co–Al (2.49 to 2.52 Å), 21.5 Al–Al (2.87 Å), 21.5 Co–Co (2.90 Å), 7.2 Fe–Al (2.53 Å) and 7.2 Fe–Co (2.51 Å) bonds per nm², for the two new faces together.", "Another cut of this face gives 2.33 J/m², as the mean of its two sides."]}, "run_times": {"this_property": ["The learned potential PET-OMat, first guess at the structure, which DFT may not use (6 atoms): 7 s on 4 vCPUs (Intel Xeon).", "The learned potential PET-OMat, screening and relaxations of candidate slabs, 4 runs (at most 96 atoms): from 26 s (1 face) to 2.9 min (14 faces) on 16 vCPUs (AMD EPYC), summing to 4.7 min.", "r²SCAN relaxation in a fixed cell, 3 runs (spin-polarised, cell with vacuum, 7 steps): from 71 s (18 atoms, 72 k-points) to 5.3 min (36 atoms, 48 k-points) on 16 vCPUs, summing to 9.2 min.", "r²SCAN single point, 3 runs (spin-polarised): from 60 s (12 atoms, 1,456 k-points) to 2.6 min (36 atoms, 88 k-points, cell with vacuum) on 16 vCPUs (AMD EPYC), summing to 6.2 min.", "r²SCAN single point (18 atoms, 154 k-points, spin-polarised, cell with vacuum): 5 s on one H100 GPU.", "r²SCAN single point, 2 runs (6 atoms, spin-polarised): 11 min (2,904 k-points) and 23 min (2,926 k-points) on 4 vCPUs.", "r²SCAN relaxation in a fixed cell, 2 runs (spin-polarised, cell with vacuum): 21 s (18 atoms, 81 k-points, 4 steps) and 5.1 min (36 atoms, 40 k-points, 7 steps) on 16 vCPUs (AMD EPYC).", "r²SCAN single point, 4 runs (spin-polarised): from 17 s (6 atoms, 2,548 k-points) to 3.8 min (36 atoms, 77 k-points, cell with vacuum) on 16 vCPUs (AMD EPYC), summing to 6.2 min.", "Together these used 11 vCPU-hours and 5 s of an H100.", "These runs were for 5 cuts of its faces together."]}}